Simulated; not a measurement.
{"formula": "Rb2AuAs", "space_group": "Cmcm", "property": "effective masses", "method": {"name": "r²SCAN+rVV10 without spin–orbit coupling or phonons, as the bare bands' conductivity masses, averaged over each edge's carriers at 300 K", "program": "The DFT code and BoltzTraP2 26.3.1", "known_error": "In our tests against HSE06 with spin–orbit coupling, r²SCAN's mean masses were 8% off for the electrons of 12 semiconductors and 13% off for the holes of nine, which were mostly too light."}, "notes": ["A carrier's mass is the harmonic mean over directions.", "The distance to the next band is the least at one k-point, among the states within 0.1 eV of the edge.", "Spin–orbit coupling on its heavy atoms can change the masses markedly.", "The remaining notes are on the crystal's structure and ground state.", "The gap in r²SCAN+rVV10 is typically 20 to 30% too narrow, by our tests."], "values": {"electron_mass_mₑ": 0.36, "electron_masses_by_direction_mₑ": {"along c": 0.19, "along a": 0.56, "along b": 0.75}, "electron_density_of_states_mass_mₑ": 0.42, "effective_density_of_conduction_states_at_300_K_per_cm3": 6.8e+18, "conduction_bottom_at": "Γ", "distance_to_the_next_conduction_band_eV": 0.39, "hole_mass_mₑ": 2.1, "hole_masses_by_direction_mₑ": {"along b": 1.6, "along a": 2.0, "along c": 3.3}, "hole_density_of_states_mass_mₑ": 2.0, "effective_density_of_valence_states_at_300_K_per_cm3": 6.9e+19, "valence_top_at": "Γ", "distance_to_the_next_valence_band_eV": 0.67}, "structure": {"cell": {"a": 10.345, "b": 7.727, "c": 6.365}, "sites": [["Rb", "8g", 0.1708, 0.348, 0.25], ["Au", "4a", 0, 0, 0], ["As", "4c", 0, 0.7504, 0.25]], "relaxed_in": "r²SCAN+rVV10", "starting_structure": "a calculated one, made by putting other elements into a structure from the Materials Project or the Crystallography Open Database and relaxing it with the learned potential PET-OMat"}, "ground_state": {"method": "r²SCAN+rVV10", "program": "dft", "energy_above_hull_meV_per_atom": 0, "magnetic_order": "none"}, "run_times": {"this_property": ["r²SCAN+rVV10 single point with band energies (8 atoms, 36 k-points, bands at 42 k-points): 21 s on 4 vCPUs (Intel Xeon).", "r²SCAN+rVV10 single point with band energies, 5 runs (8 atoms, 36 k-points): from 10 s (bands at 216 k-points) to 32 s (bands at 248 k-points) on 16 vCPUs (Intel Xeon), summing to 1.7 min.", "BoltzTraP2, band interpolation and Boltzmann transport (8 atoms, 4 bands, 715 irreducible k-points): 18 s on 4 vCPUs (AMD EPYC).", "Together these used 30 vCPU-minutes."]}}